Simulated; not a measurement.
{"formula": "FeBON", "space_group": "Pmc2_1", "property": "electric field gradients and quadrupole couplings", "method": {"name": "r²SCAN", "program": "dft", "known_error": "In our tests on 74 crystals, none a known magnet or with a U, 83 quadrupole couplings lay typically 10% from the measured ones, but small ones can be far off, and in four salts with nearly degenerate d orbitals Fe's Mössbauer splittings were mostly 1.6 to 3 times too large."}, "notes": ["The gradients are for atoms at rest. Vzz is the tensor's principal value of largest size. A coupling is the size of eQVzz/h, for the isotope's tabulated quadrupole moment Q (Stone, IAEA, INDC(NDS)-0833, 2021).", "The gradients are those of the magnetic state, whose order, uneven filling of the orbitals or slight distortion can give a site a gradient or an asymmetry that the structure's symmetry forbids. Where it makes a site's atoms differ, the largest is given. An NQR line leaves out the hyperfine field of that order, which would split it.", "The remaining notes are on the crystal's structure and ground state.", "r²SCAN can choose the wrong magnetic order, or give one to a crystal that really has none."], "caution": "The crystal's structure or ground state is in some doubt; see the notes after the results.", "structure": {"cell": {"a": 2.63, "b": 5.542, "c": 4.428}, "sites": [["Fe", "2a", 0, 0.1261, 0], ["B", "2b", 0.5, 0.3608, 0.4944], ["O", "2b", 0.5, 0.4012, 0.1504], ["N", "2a", 0, 0.2228, 0.5695]], "relaxed_in": "r²SCAN", "starting_structure": "a calculated one from the Open Quantum Materials Database"}, "values": {"sites": {"Fe": {"Vzz_1e21_V_per_m2": -5.96, "asymmetry": 0.43}, "B": {"Vzz_1e21_V_per_m2": -0.93, "asymmetry": 0.71, "Vzz_axis": "along a", "isotope": "11B", "quadrupole_coupling_size_MHz": 0.91, "highest_NQR_line_MHz": 0.491}, "O": {"Vzz_1e21_V_per_m2": -9.48, "asymmetry": 0.66, "isotope": "17O", "quadrupole_coupling_size_MHz": 5.87, "highest_NQR_line_MHz": 1.64}, "N": {"Vzz_1e21_V_per_m2": -1.19, "asymmetry": 0.17, "isotope": "14N", "quadrupole_coupling_size_MHz": 0.589, "highest_NQR_line_MHz": 0.467}}}, "ground_state": {"method": "r²SCAN", "program": "dft", "energy_above_hull_meV_per_atom": null, "magnetic_order": "antiferromagnetic"}, "notes_on_the_results": {"notes": ["By Löwdin's projections, B's p orbital along the axis of Vzz holds 0.69 electrons, and the two across it 0.61 each on average. These counts move charge from anions to cations, so they compare only between sites with like neighbours, and to about 0.03 electron. In our tests an imbalance of under 0.2 electron followed the gradient poorly.", "The remaining notes are on the crystal's structure and ground state.", "Without a U, the gap in r²SCAN of a compound with moments on an open d shell can be several times too narrow.", "The d electrons can settle in several states here, and a plain start needn't reach the lowest. So after a first relaxation and search of the magnetic orders, the DFT code searched for it, on coarse settings and with no symmetry imposed. The r²SCAN structure and order were then found again, starting from that search's orbitals, which may have less symmetry than the structure that is given. A lower state may still exist, as in a larger cell. The crystal isn't compared with competing phases, since their orbitals weren't searched in that way."]}, "run_times": {"this_property": ["r²SCAN single point with electric field gradients (16 atoms, 336 k-points, spin-polarised): 4.9 min on 4 vCPUs (Intel Xeon).", "r²SCAN single point (16 atoms, 336 k-points, spin-polarised): 6.3 min on 4 vCPUs (Intel Xeon).", "Together these used 45 vCPU-minutes."]}}